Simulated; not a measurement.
{"subject": "Segregation of Ni to the coincidence interface of Mo(110) with N-terminated WC-type TaN(0001)", "series": ["Guests at the coincidence interface of Mo(110) with N-terminated WC-type TaN(0001), in which the guest changes", "Ni at the interfaces of Mo (bcc), in which the other material or the faces that meet changes"], "method": "Plane-wave PAW r²SCAN, at a cutoff of 510 eV, with no spin–orbit coupling, zero-point energy or entropy. The periodic cell has 187 sites and one guest for every 1.05 nm² of the interface, 7.7 Å from its images. Its size is fixed, and its second interface, whose atoms are held, is 12.6 Å away across the Mo. The learned potential PET-MAD proposed forms at the interface from 44 starts. r²SCAN relaxed 8 of those forms, mostly the likeliest to be lowest. The perfect crystal, in a cell of 128 sites, was searched likewise. The starts had the guest both on sites and in holes, and an atom that it replaces goes to the perfect crystal. A guest beside a vacancy wasn't tried, and a large one may lie lower there. Nor was it tried on the sites of the TaN or inside that, where it may lie lower. Relaxations ran to 0.015 eV/Å, looser than the program's default, on 3 k-points with a Gaussian smearing of 0.25 eV. Each energy is a single point on 24 k-points, at a smearing of 0.15 eV, with a search for lower electronic states, extrapolated to no smearing. In those the program solves a few k-points and interpolates to the rest, which isn't its default, and the search's trials take a coarser mesh. The other cells' meshes are about as dense. The other methods are such single points on r²SCAN's lowest structures, scaled to their own volume of Mo: PBEsol (480 eV, lengths × 0.9932) and RPBE (480 eV, lengths × 1.008). Neighbours are an element's atoms up to 1.25 times as far as its nearest. A segregation energy is a form's energy less that of the guest's lowest form in the perfect crystal, so a negative one means that the interface binds it. Whether the guest would dissolve or precipitate isn't tested.", "known_errors": "In our tests on 6 cases at interfaces, twice the area moved the lowest segregation energy by 0.04 eV on average (8% of the mean size, and at most 0.11 eV), and the change in the work of separation by 0.07 eV on average (8% of the mean size, and at most 0.18 eV). Harder searches on other potentials found a form over 0.05 eV lower, in the bulk or at the interface, in none of 20 random cases, and on the faces in 4 of 20. None of those tests had a compound wire or SiO2. ", "lab_check": "Too few measurements could be compared to pass or fail our segregation energies at interfaces. Against the only one, a loosely measured enthalpy at Al's interface with Al₂O₃, r²SCAN bound the guest too weakly, by 57% of the measured size.", "clean_interface": {"method": "r²SCAN", "surface_cells_of_wire_and_partner": [15, 14], "angle_between_their_shortest_lattice_vectors_deg": 0.4, "wire_strain_percent": 0, "partner_principal_strains_percent": [1.4, -0.7], "wire_thickness_A": 12.6, "partner_thickness_A": 10.1, "wire_atoms_in_a_full_layer": 15, "wire_atoms_added_at_the_interface": -1, "wires_outer_layers": [{"atoms": 14, "spacing_from_the_partners_first_layer_A": 1.42}], "pairs_across_the_interface": {"Mo-N": {"shortest_A": 2.14, "within_2.7_A": {"pairs_per_nm2": 39.9, "mean_A": 2.22}}, "Mo-Ta": {"shortest_A": 2.81, "within_3.89_A": {"pairs_per_nm2": 13.3, "mean_A": 2.83}}}, "work_of_separation_J_m2": 5.68, "parted_face": "The faces keep the interface's own arrangement or number of atoms, so they aren't both perfect.", "work_of_adhesion_against_a_perfect_face_J_m2": 5.22, "work_of_parting_one_layer_within_the_wire_J_m2": 5.94, "found_by": "learned potentials' searches over translations and the number of the wire's atoms, with the lowest forms relaxed in r²SCAN. The orientation and termination were chosen, and the interface was kept sharp."}, "in_the_perfect_crystal": [{"form": "in place of Mo", "r²SCAN": {"site_without_the_guest": {"neighbours": "14 Mo at a mean 2.91 Å", "Voronoi_volume_A3": 15.6}, "guest_to_neighbours_A": {"Mo": [2.73, 2.73, 2.73, 2.73, 2.73, 2.74, 2.74, 2.74, 3.09, 3.09, 3.1, 3.1, 3.1, 3.1]}, "guest_Voronoi_volume_A3": 15.5, "largest_move_of_the_host_A": 0.06, "guest_Bader_charge_e": -0.45, "guest_Hirshfeld_moment_muB": 0.0}, "PBEsol": {"guest_Hirshfeld_moment_muB": 0.0}, "RPBE": {"guest_Hirshfeld_moment_muB": 0.0}}], "at_the_interface": [{"form": "in place of Mo, 3.0 Å from the plane", "such_places_per_nm2": 0.95, "r²SCAN": {"site_without_the_guest": {"neighbours": "13 Mo at a mean 2.88 Å", "Voronoi_volume_A3": 15.8}, "guest_to_neighbours_A": {"Mo": [2.63, 2.64, 2.72, 2.72, 2.74, 2.75, 2.78, 2.81, 2.89, 2.95, 3.19, 3.19, 3.2], "N": [3.6, 4.5]}, "guest_Voronoi_volume_A3": 15.5, "largest_move_of_the_host_A": 0.08, "guest_Bader_charge_e": -0.52, "guest_Hirshfeld_moment_muB": 0.0, "segregation_energy_eV": -0.57}, "PBEsol": {"guest_Hirshfeld_moment_muB": 0.0}, "RPBE": {"guest_Hirshfeld_moment_muB": 0.0}}, {"form": "in place of Mo, 3.0 Å from the plane", "such_places_per_nm2": 0.95, "r²SCAN": {"site_without_the_guest": {"neighbours": "13 Mo at a mean 2.88 Å", "Voronoi_volume_A3": 15.8}, "guest_to_neighbours_A": {"Mo": [2.63, 2.64, 2.7, 2.74, 2.76, 2.79, 2.79, 2.8, 2.84, 2.99, 3.1, 3.15, 3.21], "N": [3.62]}, "guest_Voronoi_volume_A3": 15.5, "largest_move_of_the_host_A": 0.1, "guest_Bader_charge_e": -0.52, "guest_Hirshfeld_moment_muB": 0.0, "segregation_energy_eV": -0.56}}, {"form": "in place of Mo, 3.1 Å from the plane", "such_places_per_nm2": 0.95, "r²SCAN": {"site_without_the_guest": {"neighbours": "13 Mo at a mean 2.90 Å", "Voronoi_volume_A3": 15.9}, "guest_to_neighbours_A": {"Mo": [2.61, 2.62, 2.66, 2.67, 2.67, 2.75, 2.83, 2.99, 3.0, 3.0, 3.05, 3.08]}, "guest_Voronoi_volume_A3": 15.4, "largest_move_of_the_host_A": 0.08, "guest_Bader_charge_e": -0.53, "guest_Hirshfeld_moment_muB": 0.0, "segregation_energy_eV": -0.54}}, {"form": "in place of Mo, 3.0 Å from the plane", "such_places_per_nm2": 0.95, "r²SCAN": {"site_without_the_guest": {"neighbours": "13 Mo at a mean 2.91 Å", "Voronoi_volume_A3": 16.1}, "guest_to_neighbours_A": {"Mo": [2.62, 2.62, 2.66, 2.68, 2.68, 2.75, 2.82, 2.96, 3.01, 3.04, 3.06, 3.08]}, "guest_Voronoi_volume_A3": 15.5, "largest_move_of_the_host_A": 0.14, "guest_Bader_charge_e": -0.52, "guest_Hirshfeld_moment_muB": 0.0, "segregation_energy_eV": -0.48}}, {"form": "in place of Mo, 3.0 Å from the plane", "such_places_per_nm2": 0.95, "r²SCAN": {"site_without_the_guest": {"neighbours": "13 Mo at a mean 2.90 Å", "Voronoi_volume_A3": 15.9}, "guest_to_neighbours_A": {"Mo": [2.6, 2.62, 2.64, 2.67, 2.68, 2.75, 2.83, 2.94, 2.98, 3.03, 3.05, 3.11]}, "guest_Voronoi_volume_A3": 15.4, "largest_move_of_the_host_A": 0.16, "guest_Bader_charge_e": -0.53, "guest_Hirshfeld_moment_muB": 0.0, "segregation_energy_eV": -0.48}}, {"form": "in place of Mo, 3.0 Å from the plane", "such_places_per_nm2": 0.95, "r²SCAN": {"site_without_the_guest": {"neighbours": "13 Mo at a mean 2.90 Å", "Voronoi_volume_A3": 15.9}, "guest_to_neighbours_A": {"Mo": [2.62, 2.63, 2.64, 2.68, 2.72, 2.74, 2.81, 2.91, 2.97, 3.04, 3.1, 3.13, 3.23]}, "guest_Voronoi_volume_A3": 15.4, "largest_move_of_the_host_A": 0.22, "guest_Bader_charge_e": -0.52, "guest_Hirshfeld_moment_muB": 0.0, "segregation_energy_eV": -0.31}}, {"form": "in place of Mo, 3.0 Å from the plane (the roomiest site)", "such_places_per_nm2": 0.95, "r²SCAN": {"site_without_the_guest": {"neighbours": "13 Mo at a mean 2.92 Å", "Voronoi_volume_A3": 16.3}, "guest_to_neighbours_A": {"Mo": [2.62, 2.64, 2.66, 2.7, 2.7, 2.72, 2.79, 2.92, 3.01, 3.04, 3.09, 3.19]}, "guest_Voronoi_volume_A3": 15.7, "largest_move_of_the_host_A": 0.22, "guest_Bader_charge_e": -0.51, "guest_Hirshfeld_moment_muB": 0.0, "segregation_energy_eV": -0.29}}, {"form": "in place of Mo, 0.7 Å from the plane (the tightest site)", "such_places_per_nm2": 0.95, "r²SCAN": {"site_without_the_guest": {"neighbours": "3 N at a mean 2.22 Å, 10 Mo at a mean 2.95 Å and 1 Ta at a mean 2.83 Å", "Voronoi_volume_A3": 13.5}, "guest_to_neighbours_A": {"N": [2.41, 2.51, 2.53], "Mo": [2.52, 2.55, 2.81, 2.86, 2.9, 2.92, 2.93, 2.94, 3.04], "Ta": [3.02]}, "guest_Voronoi_volume_A3": 14.1, "largest_move_of_the_host_A": 0.1, "guest_Bader_charge_e": -0.13, "guest_Hirshfeld_moment_muB": 0.0, "segregation_energy_eV": 0.41}}], "lowest_form": {"segregation_energy_eV": {"r²SCAN": -0.57, "PBEsol": -0.53, "RPBE": -0.51}, "agreement": "The methods agree on the sign. In r²SCAN, PBEsol and RPBE the interface binds the guest. They span 0.06 eV, or 11% of the largest."}, "cohesion": {"method": "The cell is parted between its two materials by 13 Å of vacuum, with a dipole correction, and relaxed. The change in the work of separation is the guest's energy on the faces less that in its lowest form at the interface (Rice and Wang's measure), so a positive one strengthens it and a negative one embrittles it. This is ideal brittle parting, with no plasticity, and it matters only as far as the guest gathers there. r²SCAN relaxed 7 of the potential's forms on the faces. Some places that would also draw an added Mo atom out of the perfect crystal aren't counted for an added guest. The two materials stay joined at the cell's second interface.", "lab_check": "This sort missed its lab check, of the sign of a guest's effect on adhesion. With the guest in the lowest form that counted on either face, r²SCAN (in some cases r²SCAN+rVV10) had the right sign in 12 of 13 cases where it lowers a measured adhesion, and in 6 of 11 where it raises one (3 of 11 before we found values on oxides' faces unsound, and stopped counting them). With the guest kept on the wire's face those were 9 of 13 and 9 of 11. Most of the measurements are loose, and a bare face can be far more reactive than a real one.", "doubts": ["Some of these results are doubtful; see the notes after them."], "with_the_guest_on_the_face_of_the_wire": {"form": "in place of Mo, 0.4 Å beneath the outermost plane of the face of Mo, though open to the vacuum", "r²SCAN": {"site_without_the_guest": {"neighbours": "8 Mo at a mean 2.82 Å"}, "guest_to_neighbours_A": {"Mo": [2.47, 2.57, 2.58, 2.59, 2.66, 2.79, 3.03]}, "largest_move_of_the_host_A": 0.22, "guest_Bader_charge_e": -0.62, "guest_Hirshfeld_moment_muB": 0.0, "change_in_work_function_eV": -0.05, "segregation_energy_eV": -1.46}, "PBEsol": {"guest_Hirshfeld_moment_muB": 0.0}, "RPBE": {"guest_Hirshfeld_moment_muB": 0.0}, "change_in_work_of_separation_eV_per_guest": {"r²SCAN": -0.89, "PBEsol": -0.81, "RPBE": -0.84}}, "with_the_guest_on_the_face_of_the_other_material": {"form": "added, 0.8 Å beyond the outermost plane of the face of TaN", "r²SCAN": {"guest_to_neighbours_A": {"N": [1.88, 1.89, 1.89], "Ta": [2.58, 2.59, 2.62]}, "largest_move_of_the_host_A": 0.08, "guest_Bader_charge_e": 0.77, "guest_Hirshfeld_moment_muB": 0.36, "change_in_work_function_eV": -0.57}, "PBEsol": {"guest_Hirshfeld_moment_muB": 0.0}, "RPBE": {"guest_Hirshfeld_moment_muB": 0.0}}, "notes_on_the_results": {"doubts": ["So its faces are metastable, and the value of a guest that disturbs them is unsure by up to about 1.4 eV."]}}, "structure": {"about": "The lowest form at the interface, relaxed in r²SCAN, in Å, from the guest outwards. The interface is normal to z.", "cell": [[0.0, 7.718, 0.0], [-13.643, 0.0, 0.0], [0.611, 1.803, 22.695]], "atoms": "Ni 0.00 0.00 0.00; Mo -2.62 0.14 -0.09; Mo 1.48 0.48 2.13; Mo -0.82 -1.15 -2.33; Mo 0.99 -2.53 -0.14; Mo -0.81 2.62 -0.11; Mo -1.40 1.03 2.12; Mo -0.44 -1.69 2.16; Mo 2.81 0.05 -0.10; Mo 1.01 1.41 -2.32; Mo -1.67 -2.43 -0.10; Mo 1.88 2.57 -0.12; Mo -1.70 1.41 -2.30; Mo 1.88 -1.13 -2.33; N -0.15 -0.09 3.59; Mo 0.52 3.26 2.15; Mo 2.49 -2.30 2.16; Mo -3.35 -1.24 2.14; Mo -3.56 -1.12 -2.32; Mo 0.10 -3.73 -2.33; Mo 3.71 -2.44 -0.17; Mo -3.51 2.74 -0.08; N 1.79 2.09 3.56; N 2.75 -0.68 3.55; Mo 0.11 0.15 -4.55; N -1.10 2.66 3.56; N 0.83 -2.85 3.58; Mo 3.72 1.45 -2.41; N -3.03 0.42 3.57; N -2.06 -2.31 3.57; Mo 3.50 2.60 2.14; Mo -2.39 3.79 2.14; Mo 4.48 -0.28 2.14; Mo -4.43 -2.37 -0.08; Mo -4.32 1.46 2.14; Mo -2.63 -3.70 -2.31; Ta 1.48 0.41 4.97; Mo -2.64 0.14 -4.51; Mo 2.81 -3.71 -2.40; Mo -4.47 1.47 -2.32; Mo 1.01 -2.40 -4.58; Ta -1.43 0.97 4.99; Ta -0.46 -1.78 4.99; Mo 4.63 -1.11 -2.39; Mo -0.80 2.72 -4.53; Mo -5.36 0.24 -0.08; Mo 2.82 0.21 -4.61; Mo 4.64 2.77 -0.21; Mo -1.72 -2.43 -4.53; Mo 5.56 0.27 -0.17; Mo 1.91 2.77 -4.61; Ta 0.51 3.18 4.98; Ta 2.46 -2.36 4.97; N 4.74 1.43 3.52; Ta -3.37 -1.25 4.98; N -4.00 3.14 3.57; N 3.75 -3.48 3.55; Mo -3.55 2.72 -4.51; Mo 3.72 -2.36 -4.60; N -4.97 -1.85 3.57; N -0.14 -0.14 6.44; Ta 3.44 2.59 4.96; Mo 5.44 -3.12 2.14; Ta 4.42 -0.19 4.95; Mo -6.25 -0.88 2.12; Ta -2.40 3.72 4.99; Mo -5.27 -3.57 2.13; Ta -4.34 1.49 4.98; Mo -6.28 -1.09 -2.35; Mo -4.46 -2.42 -4.54; Mo 6.45 -2.29 -0.12; N 5.73 -1.35 3.53; Mo -0.83 -1.11 -6.74; Mo -6.27 2.85 -0.09; Mo -5.38 -3.66 -2.33; N 1.81 2.05 6.42; N -5.95 0.88 3.55; Mo 6.42 1.83 2.12; N 2.79 -0.71 6.41; Mo 6.46 1.48 -2.38; N -1.11 2.61 6.44; Mo -5.38 0.16 -4.56; Mo 5.55 -3.67 -2.39; Mo -1.74 1.42 -6.72; Mo 0.99 1.51 -6.86; N 0.84 -2.90 6.43; Mo 4.63 2.77 -4.62; N -3.05 0.40 6.44; N -2.08 -2.35 6.44; Mo 1.93 -1.06 -6.86; Mo 5.54 0.19 -4.61; Mo -3.56 -1.22 -6.75; Mo 0.07 -3.66 -6.82; Ta 5.39 -2.96 4.95; Mo 3.75 1.51 -6.87; Ta 1.49 0.39 7.86; Ta -6.29 -0.75 4.96; Ta -1.43 0.95 7.90; N 4.74 1.47 6.39; Ta -0.46 -1.81 7.89; Mo -2.64 -3.76 -6.74; Mo -4.47 1.34 -6.73; N -4.02 3.15 6.43; Mo -6.29 2.75 -4.57; Mo 6.45 -2.39 -4.60; Mo 2.84 -3.63 -6.88; Ta 6.37 2.00 4.95; N -4.99 -1.82 6.42; Mo 4.66 -1.08 -6.88; Ta -5.32 4.23 4.97; N 6.72 3.62 3.54; Ta 0.52 3.15 7.88; N 3.77 4.24 6.40; Ta 2.47 -2.38 7.85; Ta -3.38 -1.25 7.89; N 5.72 -1.29 6.39; N -5.97 0.93 6.40; Ta 3.44 2.58 7.84; Mo 0.11 0.25 -8.96; Ta 4.42 -0.18 7.83; Ta -2.41 3.71 7.90; Ta -4.35 1.50 7.87; Mo -2.56 0.02 -8.94; Mo 1.04 -2.25 -8.98; N -0.13 -0.16 9.32; Mo -6.25 -1.19 -6.84; Mo -1.62 -2.37 -8.96; Mo -5.35 -3.78 -6.80; Mo -0.88 2.76 -9.02; Mo 6.47 1.43 -6.85; Mo 2.84 0.41 -9.11; Mo 5.57 -3.68 -6.87; Mo 1.89 2.90 -9.00; N 1.83 2.03 9.28; N 2.81 -0.73 9.27; N -1.11 2.60 9.34; N 0.85 -2.92 9.30; N -3.06 0.41 9.33; N -2.09 -2.35 9.35; Mo -3.54 2.40 -8.90; Ta 5.39 -2.94 7.83; N 6.70 3.68 6.40; Ta -6.30 -0.72 7.84; Mo 3.80 -2.20 -9.13; Ta 6.37 2.03 7.84; Mo -4.26 -2.77 -9.04; Ta -5.33 4.25 7.86; Mo -5.19 -0.12 -9.08; N 4.75 1.47 9.26; N -4.03 3.17 9.32; Mo 4.74 2.86 -9.13; N -5.01 -1.80 9.30; Mo 5.69 0.16 -9.12; N -1.63 0.79 -10.60; N 1.29 0.22 -10.68; Ta 1.54 0.37 10.74; N 3.78 4.22 9.27; N -0.63 -1.98 -10.67; Ta -1.42 0.95 10.81; Ta -0.44 -1.82 10.80; N 5.72 -1.29 9.26; N 0.33 3.00 -10.66; N -5.98 0.94 9.28; N 2.25 -2.55 -10.67; Ta 0.56 3.14 10.77; Mo -6.14 2.55 -9.11; N -3.79 -1.29 -10.54; Ta 2.51 -2.40 10.74; N 3.20 2.36 -10.60; N 4.15 -0.39 -10.58; Ta -3.41 -1.21 10.79; Ta 3.47 2.55 10.71; N -2.75 -4.09 -10.48; Ta 4.43 -0.20 10.71; N -4.76 1.45 -10.55; Ta -2.42 3.73 10.83; Ta -4.40 1.54 10.76; Mo -7.02 -2.51 -9.12; N 6.69 3.69 9.27; N 5.09 -3.12 -10.57; N 6.03 1.87 -10.57; Ta 5.38 -2.95 10.72; Ta -6.33 -0.70 10.72; N -6.65 -0.85 -10.55; N -5.71 -3.55 -10.56; Ta 6.35 2.03 10.72; Ta -5.37 4.28 10.74"}, "run_times": ["relaxations with the learned potential PET-MAD, which propose the guest's sites, 3 runs (128 to 187 atoms): 167 to 319 s each on 16 vCPUs (AMD EPYC, Intel Xeon).", "r²SCAN relaxation, 3 runs (128 to 187 atoms): 151 to 573 s each on 8 vCPUs (AMD EPYC, Intel Xeon).", "r²SCAN relaxation, 9 runs (128 to 187 atoms): 503 to 1,598 s each on 16 vCPUs (AMD EPYC, Intel Xeon, Intel Xeon 6975P-C).", "r²SCAN single point, with a search for lower electronic states, in the DFT code, 3 runs (128 to 187 atoms): 35 to 198 s each on one H200.", "r²SCAN single point, with a search for lower electronic states, in the DFT code, 13 runs (128 to 188 atoms): 37 to 221 s each on one H100.", "PBEsol stresses of the perfect crystal, for its lattice, in the DFT code (1 atoms): 5 s on 16 vCPUs (AMD EPYC).", "PBEsol single point, with a search for lower electronic states, in the DFT code, 6 runs (128 to 188 atoms): 33 to 79 s each on one H100.", "PBEsol single point, with a search for lower electronic states, in the DFT code (128 atoms): 269 s on 16 vCPUs (AMD EPYC).", "RPBE stresses of the perfect crystal, for its lattice, in the DFT code (1 atoms): 4 s on 16 vCPUs (AMD EPYC).", "RPBE single point, with a search for lower electronic states, in the DFT code, 6 runs (128 to 188 atoms): 21 to 81 s each on one H100.", "RPBE single point, with a search for lower electronic states, in the DFT code (128 atoms): 164 s on 16 vCPUs (AMD EPYC).", "r²SCAN relaxation, in which at least one calculation stopped for want of memory: 830 s on 16 vCPUs (AMD EPYC).", "r²SCAN relaxation (187 atoms): 902 s on 32 vCPUs (Intel Xeon).", "PBEsol single point, with a search for lower electronic states, in the DFT code, 2 runs (187 atoms): 28 to 43 s each on one H200.", "RPBE single point, with a search for lower electronic states, in the DFT code, 2 runs (187 atoms): 34 to 50 s each on one H200.", "r²SCAN relaxation (187 atoms): 22 s on one H200.", "r²SCAN relaxation, 12 runs (187 to 188 atoms): 19 to 82 s each on one H100."]}